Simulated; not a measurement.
{"series": "Core levels of the products of the adsorption of the hydrides of Si, P, S and Cl on bare Cu₂O(111)", "what_changes": "the element", "about": "These values are gathered from the members' own records, and the series may have further members that aren't given here. A pair of members is compared in the methods that have both. The methods disagree on it if two put it in opposite orders, each by more than any stated margin, and it's otherwise too close to tell if one is within that margin. Signs are counted likewise. A percentage is null where the mean size is within the margin. Agreement between methods doesn't show that they're right.", "quantities": [{"quantity": "shift of the named atom's line from the free molecule's, in eV", "methods_and_checks": ["Plane-wave PAW DFT in VASP 6.6.1, as the difference of total energies with and without a core hole, corrected on a surface for the hole's periodic images. Each functional takes the same structure, which r²SCAN+rVV10 in our DFT code relaxed, mostly from a learned potential's proposal. Each element's binding energies are tied to one measured line, so the functionals' agreement on their size shows little, and it's their changes between members that test them. The runs have a frozen core, and on our test molecules r²SCAN's 2p shifts of Al, Si, P and S were on average 6 to 7% larger than all-electron PySCF's, by up to 0.6 eV, and some metals' were off by as large a share or more. A small shift whose initial- and final-state parts nearly cancel can be off by a larger one. A member with unlike atoms of an element gives the sort that its note names. Unless the quantity names an element, that atom can be of another element from one member to the next, as the one that binds comes first. Outside metals each face has its own zero, its vacuum level, so a change of binding energy between faces includes that of their potentials, and spectra wouldn't show it as it stands. Members can differ in their site and coverage, and their own records have the known errors."], "members": [{"member": "SiH4", "note": "2p3/2 of Si in SiH3, bonded to 3 H, and to O and Cu of the surface; counted from free SiH4's Si bonded to 4 H; its own record has a doubt; its sort is unchecked against measurements", "r²SCAN": -0.74, "HSE06": -0.57, "PBEsol": -0.83}, {"member": "HCl", "note": "2p3/2 of Cl, bonded to Cu of the surface; counted from free HCl's Cl bonded to H; its own record has a doubt; its sort is unchecked against measurements", "r²SCAN": -4.33, "HSE06": -4.4, "PBEsol": -4.22}], "agreement": {"margin": 0.1, "all methods": {"on_each_member's_sign": {"agree": 2, "disagree": 0}, "on_each_pair's_order": {"agree": 1, "disagree": 0}}, "HSE06 against r²SCAN": {"on_each_member's_sign": {"agree": 2, "disagree": 0}, "on_each_pair's_order": {"agree": 1, "disagree": 0}, "mean_difference": 0.05, "mean_absolute_difference_as_percent_of_the_mean_size": 4.7, "mean_absolute_difference_in_changes_between_members_as_percent_of_their_mean_size": 6.7}, "PBEsol against r²SCAN": {"on_each_member's_sign": {"agree": 2, "disagree": 0}, "on_each_pair's_order": {"agree": 1, "disagree": 0}, "mean_difference": 0.01, "mean_absolute_difference_as_percent_of_the_mean_size": 3.9, "mean_absolute_difference_in_changes_between_members_as_percent_of_their_mean_size": 5.6}}}, {"quantity": "shift from the substrate's own line, of a surface atom that the species has changed, in eV", "methods_and_checks": ["Plane-wave PAW DFT in VASP 6.6.1, as the difference of total energies with and without a core hole, corrected on a surface for the hole's periodic images. Each functional takes the same structure, which r²SCAN+rVV10 in our DFT code relaxed, mostly from a learned potential's proposal. Each element's binding energies are tied to one measured line, so the functionals' agreement on their size shows little, and it's their changes between members that test them. The runs have a frozen core, and on our test molecules r²SCAN's 2p shifts of Al, Si, P and S were on average 6 to 7% larger than all-electron PySCF's, by up to 0.6 eV, and some metals' were off by as large a share or more. A small shift whose initial- and final-state parts nearly cancel can be off by a larger one. A member with unlike atoms of an element gives the sort that its note names. Unless the quantity names an element, that atom can be of another element from one member to the next, as the one that binds comes first. Outside metals each face has its own zero, its vacuum level, so a change of binding energy between faces includes that of their potentials, and spectra wouldn't show it as it stands. Members can differ in their site and coverage, and their own records have the known errors."], "members": [{"member": "SiH4", "note": "2p3/2 of surface Cu bonded to H and O, and to Si of the species; its own record has a doubt; its sort is unchecked against measurements", "r²SCAN": 0.71, "HSE06": 0.75, "PBEsol": 0.69}, {"member": "HCl", "note": "2p3/2 of surface Cu bonded to O, and to Cl of the species; its own record has a doubt; its sort is unchecked against measurements", "r²SCAN": 0.23, "HSE06": 0.2, "PBEsol": 0.24}], "agreement": {"margin": 0.1, "all methods": {"on_each_member's_sign": {"agree": 2, "disagree": 0}, "on_each_pair's_order": {"agree": 1, "disagree": 0}}, "HSE06 against r²SCAN": {"on_each_member's_sign": {"agree": 2, "disagree": 0}, "on_each_pair's_order": {"agree": 1, "disagree": 0}, "mean_difference": 0.005, "mean_absolute_difference_as_percent_of_the_mean_size": 7.4, "mean_absolute_difference_in_changes_between_members_as_percent_of_their_mean_size": 14.6}, "PBEsol against r²SCAN": {"on_each_member's_sign": {"agree": 2, "disagree": 0}, "on_each_pair's_order": {"agree": 1, "disagree": 0}, "mean_difference": -0.005, "mean_absolute_difference_as_percent_of_the_mean_size": 3.2, "mean_absolute_difference_in_changes_between_members_as_percent_of_their_mean_size": 6.2}}}]}